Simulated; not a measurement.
{"formula": "RhO", "space_group": "P4_2/mmc", "property": "orbital make-up of the electronic states", "method": {"name": "r²SCAN, with Löwdin's projections of the states", "program": "our DFT code", "known_error": "In our tests on 61 crystals, our DFT code and VASP agreed within 0.05 eV on a centre and 1 point on a share nine times in ten, but another choice of orbitals often changes a share by 10 to 60% of itself, and typically moves a centre by 0.1 eV, or by 0.3 for an early metal's d and 0.7 for a metal's p."}, "notes": ["Our DFT code projects the states on free atoms' orbitals, made orthogonal by Löwdin's method, and our own script averages over energy, so counts and shares are approximate.", "A shell's centre is the mean energy of the middle 80% of its filled states, over all its element's atoms, and its marks are the means around their 10% and 90% points. Its count includes its share of the bonds, so a formally empty shell has one too.", "What a shell has below the lowest energy that is counted, as in the 2s bands of N, O and F, is left out, so its count can be short.", "Energies are from the Fermi level, and states are counted down to −12 eV. A shell may have gaps between its marks, so its centre is a mean and needn't be a level. Weight in a distant band can pull a mark far out, and the centre too.", "Densities of states are of both spins, and are converged to about 5%, except beside narrow peaks and in dips. Those at the Fermi level are averaged over about 0.1 eV, so beside a steep edge they take in its tail.", "The rest of the states lies in shells that aren't named, such as most elements' outer s, or in no orbital, as between the atoms. Most metals' empty p shells aren't projected on, so their neighbours' counts and shares take in part of that weight.", "The remaining notes are on the crystal's structure and ground state.", "Without a U, r²SCAN can turn an insulating oxide or halide with moments into a metal.", "r²SCAN can give a metal moments that are too large, or that the real one lacks, and can choose the wrong order."], "caution": "The crystal's structure or ground state is in some doubt; see the notes after the results.", "structure": {"cell": {"a": 2.79, "c": 5.822}, "sites": [["Rh", "2c", 0, 0.5, 0], ["O", "2e", 0, 0, 0.25]], "relaxed_in": "r²SCAN", "starting_structure": "a calculated one from the Alexandria database"}, "values": {"filled_shells": {"Rh 4d": {"electrons_per_atom": 7.6, "centre_eV": -2.43, "lower_mark_eV": -6.8, "upper_mark_eV": -0.5}, "O 2p": {"electrons_per_atom": 4.8, "centre_eV": -5.88, "lower_mark_eV": -7.8, "upper_mark_eV": -2.0}}, "states_at_the_fermi_level_per_eV_per_atom": 0.6, "mean_states_per_eV_per_atom_in_ranges_from_the_fermi_level": {"−1.5 to 0 eV": 1.13, "−0.3 to 0 eV": 0.77, "0 to 0.3 eV": 0.53, "0 to 1.5 eV": 0.33}, "shares_at_the_fermi_level_percent": {"Rh 4d": 77, "O 2p": 18, "the rest": 6}, "states_at_the_fermi_level_per_eV_per_atom_of_its_element": {"Rh 4d": 0.92, "O 2p": 0.21}}, "ground_state": {"method": "r²SCAN", "program": "our DFT code", "energy_above_hull_meV_per_atom": 71, "magnetic_order": "ferromagnetic", "kind_of_order_is_decided_in_this_method": false}, "notes_on_the_results": {"notes": ["Within 1.5 eV of the Fermi level the density of states, per eV and atom and averaged over about 0.1 eV, is highest (1.49) at −1.10 eV. It stays above half of that from −2.73 to −0.12 eV, which reaches beyond those 1.5 eV. Within 1.5 eV of the Fermi level it is lowest (0.20) at +0.70 eV.", "The remaining notes are on the crystal's structure and ground state.", "The magnetic order is undecided, since the lowest states are too close to rank with confidence."]}, "run_times": {"this_property": ["Our DFT code, r²SCAN single point with density of states (4 atoms, 1,014 k-points, 5,819-point k-mesh for the density of states, spin-polarised): 54 s on 4 vCPUs (Intel Xeon)."]}}